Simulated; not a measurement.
{"formula": "ScHfNiSi2", "space_group": "C2/m", "property": "electric field gradients and quadrupole couplings", "method": {"name": "r²SCAN", "program": "our DFT code", "known_error": "In our tests on 74 crystals, 83 quadrupole couplings of various elements lay typically 10% from the measured ones, and within 25% four times in five, though small ones can be far off."}, "notes": ["The gradients are for atoms at rest. Vzz is the tensor's principal value of largest size. A coupling is the size of eQVzz/h, for the isotope's tabulated quadrupole moment Q (Stone, IAEA, INDC(NDS)-0833, 2021). A site's number counts its element's sites in the structure's order.", "Spin–orbit coupling is left out, which can move the gradients at and beside Hf. In our tests it moved some heavy elements' by next to nothing, and Bi's in Bi₂Se₃ by over half.", "The gradient at Ni is less sure than the known error says. In our repeats of gradients over 0.3 × 10²¹ V/m² that passed our other checks, our DFT code's and VASP's sizes differed by over a quarter at 17 of 48 sites of Ni and 12 of 44 of Ir, against 4% of all others."], "caution": "Some of these results are doubtful; see the notes after them.", "values": {"sites": {"Sc": {"Vzz_1e21_V_per_m2": -0.79, "asymmetry": 0.27, "Vzz_axis": "towards a neighbouring Ni", "isotope": "45Sc", "quadrupole_coupling_size_MHz": 4.22, "highest_NQR_line_MHz": 0.897}, "Hf": {"Vzz_1e21_V_per_m2": 12.0, "asymmetry": 0.53, "isotope": "177Hf", "quadrupole_coupling_size_MHz": 976, "highest_NQR_line_MHz": 203}, "Ni": {"Vzz_1e21_V_per_m2": 2.27, "asymmetry": 0.9, "isotope": "61Ni", "quadrupole_coupling_size_MHz": 8.9, "highest_NQR_line_MHz": 5.01}, "Si1": {"Vzz_1e21_V_per_m2": 3.22, "asymmetry": 0.61}, "Si2": {"Vzz_1e21_V_per_m2": 2.57, "asymmetry": 0.05}}}, "structure": {"cell": {"a": 9.643, "b": 3.922, "c": 9.372, "beta": 117.87}, "sites": [["Sc", "4i", -0.001, 0, 0.325], ["Hf", "4i", 0.1854, 0, 0.0995], ["Ni", "4i", 0.2786, 0, 0.645], ["Si", "4i", 0.3533, 0, 0.4338], ["Si", "4i", 0.4819, 0, 0.1204]], "relaxed_in": "r²SCAN", "starting_structure": "a guess, made by putting other elements into another crystal's structure, and relaxing or resizing it with learned potentials"}, "ground_state": {"method": "r²SCAN", "program": "our DFT code", "energy_above_hull_meV_per_atom": 0, "magnetic_order": "none"}, "notes_on_the_results": {"notes": ["At Hf, Ni, Si1 and Si2, a coarser mesh of k-points may change the gradient by up to a quarter, or by 0.04 × 10²¹ V/m² where it is small.", "Where the asymmetry is near 1, Vzz's sign and axis say little."]}, "run_times": {"this_property": ["Our DFT code, r²SCAN single point with electric field gradients, 2 runs (10 atoms): 29 s (1,200 k-points) and 47 s (2,688 k-points) on 16 vCPUs (AMD EPYC)."]}}